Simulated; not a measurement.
{"formula": "La2Pd3Sn2", "space_group": "C2/m", "property": "electric field gradients and quadrupole couplings", "method": {"name": "r²SCAN", "program": "our DFT code", "known_error": "In our tests on 74 crystals, 83 quadrupole couplings of various elements lay typically 10% from the measured ones, and within 25% four times in five, though small ones can be far off."}, "notes": ["The gradients are for atoms at rest. Vzz is the tensor's principal value of largest size. A coupling is the size of eQVzz/h, for the isotope's tabulated quadrupole moment Q (Stone, IAEA, INDC(NDS)-0833, 2021). A site's number counts its element's sites in the structure's order.", "Spin–orbit coupling is left out, which can move the gradients at and beside Sn. In our tests it moved some heavy elements' by next to nothing, and Bi's in Bi₂Se₃ by over half."], "caution": "Some of these results are doubtful; see the notes after them.", "structure": {"cell": {"a": 11.613, "b": 4.238, "c": 7.234, "beta": 114.24}, "sites": [["La", "4i", 0.3722, 0, 0.2416], ["Pd", "2a", 0, 0, 0], ["Pd", "4i", 0.1023, 0, 0.4318], ["Sn", "4i", 0.3455, 0, 0.7593]], "relaxed_in": "r²SCAN", "starting_structure": "a calculated one from the Alexandria database"}, "values": {"sites": {"La": {"Vzz_1e21_V_per_m2": 6.87, "asymmetry": 0.32, "Vzz_axis": "at 55° to its shortest bond (to Pd)", "isotope": "139La", "quadrupole_coupling_size_MHz": 34.2, "highest_NQR_line_MHz": 7.25}, "Pd1": {"Vzz_1e21_V_per_m2": -8.41, "asymmetry": 0.8, "isotope": "105Pd", "quadrupole_coupling_size_MHz": 134, "highest_NQR_line_MHz": 36.7}, "Pd2": {"Vzz_1e21_V_per_m2": -5.73, "asymmetry": 0.19, "isotope": "105Pd", "quadrupole_coupling_size_MHz": 91.4, "highest_NQR_line_MHz": 27.2}, "Sn": {"Vzz_1e21_V_per_m2": -13.9, "asymmetry": 0.32}}}, "ground_state": {"method": "r²SCAN", "program": "our DFT code", "energy_above_hull_meV_per_atom": 83, "magnetic_order": "none"}, "notes_on_the_results": {"notes": ["The gradient at Pd1 and Pd2 is what is left of large parts that cancel. In our repeats of gradients over 0.3 × 10²¹ V/m² that passed our other checks, our DFT code's and VASP's sizes differed by over a quarter at 3 of 36 sites of Pd and 12 of 55 of Pt.", "At Pd1, Pd2 and Sn, a coarser mesh of k-points may change the gradient by up to a quarter, or by 0.04 × 10²¹ V/m² where it is small."]}, "run_times": {"this_property": ["Our DFT code, r²SCAN single point with electric field gradients, 2 runs (7 atoms): 17 s (1,323 k-points) and 33 s (2,400 k-points) on 16 vCPUs (AMD EPYC)."]}}